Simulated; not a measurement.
{"formula": "BaAu2GeSeS3", "space_group": "P1", "property": "Raman spectrum", "method": {"name": "harmonic modes at Γ, from force constants by displacements in r²SCAN+rVV10, and Born charges and Raman tensors by perturbation theory in r²SCAN, with Placzek's formula for a powder's areas at 532 nm and 300 K, off resonance", "program": "The DFT code, with our own scripts for the modes, their symmetries and their areas", "known_error": "In our tests on 40 insulators, half of 110 measured Raman lines were met within 1.4%, and nine in ten within 7%; the line of largest area was the one that is measured strongest in 8 of 10 crystals (whose spectra we took from memory), and no efficiency was set against a measured one."}, "notes": ["Strongest means of largest area. Widths aren't calculated, and a narrow line may stand taller.", "Only a few kinds of bond are examined in naming a mode's motion, so it may also stretch others.", "Stability away from Γ wasn't calculated.", "The values leave out spin–orbit coupling."], "caution": "Some of these results are doubtful; see the notes after them.", "structure": {"cell": {"a": 6.446, "b": 6.433, "c": 6.47, "alpha": 77.91, "beta": 59.81, "gamma": 61.16}, "sites": [["Ba", "1a", 0, 0, 0], ["Au", "1a", 0.4932, 0.3255, 0.6812], ["Au", "1a", 0.5015, 0.6955, 0.3339], ["Ge", "1a", 0.9923, 0.502, 0.512], ["Se", "1a", 0.3791, 0.4968, 0.1607], ["S", "1a", 0.0283, 0.5038, 0.8389], ["S", "1a", 0.6373, 0.8373, 0.5223], ["S", "1a", 0.9596, 0.1734, 0.5017]], "relaxed_in": "r²SCAN+rVV10", "starting_structure": "a calculated one from the Open Quantum Materials Database"}, "values": {"lines_allowed_by_symmetry": 21, "strongest_line_cm-1": 52, "strongest_line_percent_of_area": 27, "strongest_line_efficiency_1e-9_per_cm_per_sr": 3200, "total_efficiency_1e-9_per_cm_per_sr": 12000, "lines": [{"frequency_cm-1": 34, "symmetry": "A", "area_percent_of_strongest": null, "kinetic_energy_and_motion": "Ba 56%, Au 24%"}, {"frequency_cm-1": 38, "symmetry": "A", "area_percent_of_strongest": null, "kinetic_energy_and_motion": "Ba 56%, Au 27%"}, {"frequency_cm-1": 52, "symmetry": "A", "area_percent_of_strongest": 100, "kinetic_energy_and_motion": "Au 82%, Ba 16%"}, {"frequency_cm-1": 66, "symmetry": "A", "area_percent_of_strongest": 3, "kinetic_energy_and_motion": "Ba 46%, Au 43%"}, {"frequency_cm-1": 73, "symmetry": "A", "area_percent_of_strongest": 16, "kinetic_energy_and_motion": "Au 85%"}, {"frequency_cm-1": 82, "symmetry": "A", "area_percent_of_strongest": 3, "kinetic_energy_and_motion": "Ge 37%, Se 17%, S 16%"}, {"frequency_cm-1": 86, "symmetry": "A", "area_percent_of_strongest": 15, "kinetic_energy_and_motion": "Au 100%"}, {"frequency_cm-1": 113, "symmetry": "A", "area_percent_of_strongest": 1, "kinetic_energy_and_motion": "Ge 34%, Ba 29%, S 19%"}, {"frequency_cm-1": 123, "symmetry": "A", "area_percent_of_strongest": 2, "kinetic_energy_and_motion": "Se 62%, Ba 18%"}, {"frequency_cm-1": 145, "symmetry": "A", "area_percent_of_strongest": 2, "kinetic_energy_and_motion": "S 40%, Ge 36%"}, {"frequency_cm-1": 159, "symmetry": "A", "area_percent_of_strongest": 2, "kinetic_energy_and_motion": "S 70%, Ge 19%"}, {"frequency_cm-1": 173, "symmetry": "A", "area_percent_of_strongest": 8, "kinetic_energy_and_motion": "S 84%"}, {"frequency_cm-1": 200, "symmetry": "A", "area_percent_of_strongest": 4, "kinetic_energy_and_motion": "S 84%"}, {"frequency_cm-1": 209, "symmetry": "A", "area_percent_of_strongest": 19, "kinetic_energy_and_motion": "Se 76%, Au 17%"}, {"frequency_cm-1": 255, "symmetry": "A", "area_percent_of_strongest": 81, "kinetic_energy_and_motion": "Se 45%, Ge 40%"}, {"frequency_cm-1": 304, "symmetry": "A", "area_percent_of_strongest": 27, "kinetic_energy_and_motion": "S 97%; stretches Au–S"}, {"frequency_cm-1": 315, "symmetry": "A", "area_percent_of_strongest": 13, "kinetic_energy_and_motion": "S 83%, Au 15%; stretches Au–S"}, {"frequency_cm-1": 322, "symmetry": "A", "area_percent_of_strongest": 20, "kinetic_energy_and_motion": "S 82%; stretches Au–S"}, {"frequency_cm-1": 347, "symmetry": "A", "area_percent_of_strongest": 47, "kinetic_energy_and_motion": "S 85%; stretches Ge–S"}, {"frequency_cm-1": 365, "symmetry": "A", "area_percent_of_strongest": 4, "kinetic_energy_and_motion": "S 71%, Ge 29%; stretches Ge–S"}, {"frequency_cm-1": 371, "symmetry": "A", "area_percent_of_strongest": 3, "kinetic_energy_and_motion": "S 68%, Ge 32%; stretches Ge–S"}], "optical_modes_by_where_symmetry_allows_them": {"Raman and infrared": "21A"}, "mean_electronic_permittivity": 6.52}, "ground_state": {"method": "r²SCAN+rVV10", "program": "dft", "energy_above_hull_meV_per_atom": 32, "magnetic_order": "none"}, "notes_on_the_results": {"notes": ["Its lines under 50 cm⁻¹ aren't counted among the strongest, in the shares or in the efficiencies. They lie close to the laser's own line, and their areas go nearly as the inverse square of an unsure frequency. As calculated, and in percent of the strongest line above 50 cm⁻¹, those areas are 42 at 34 and 18 at 38 cm⁻¹.", "The line at 255 cm⁻¹ is 81% as strong as the strongest, so a small error could make them change places.", "In the vibration at 52 cm⁻¹, with the largest move of an atom taken as 0.1 Å, the first-order changes of length include −0.05 to +0.05 Å for Ba–S (3.25 to 3.50 Å long, and changing most at 3.50) and −0.02 to +0.02 Å for Ba–Se (3.32 to 3.49 Å long).", "For the three strongest lines above 50 cm⁻¹, the sites with at least 15% of the kinetic energy are: Au2 (48%), Au1 (34%) and Ba (16%) in the A line at 52 cm⁻¹; Se (45%) and Ge (40%) in the A line at 255 cm⁻¹; S2 (38%), S3 (26%) and S1 (21%) in the A line at 347 cm⁻¹. An element's sites are numbered in the structure's order.", "With a least direct gap of only 1.06 eV in r²SCAN+rVV10, the Raman strengths are rough, and in our test a gap of 1.2 eV gave ZnO the wrong strongest line. They grow fast as a gap narrows, so any error in the gap shows in them, and a laser of 2.33 eV that is near the real gap, or above it, gives other strengths, by resonance.", "Polar modes are given at their transverse frequencies, with only the Raman area that is scattered within about 15 cm⁻¹ of those. Their longitudinal and oblique waves scatter at other frequencies, up to 382 cm⁻¹, and are left out of the lines, the total and the shares.", "The remaining notes are on the crystal's structure and ground state.", "At its size, the gap in r²SCAN+rVV10 is typically 20 to 40% too narrow, by our tests, and can be under half the real one."]}, "run_times": {"this_property": ["r²SCAN+rVV10 finite-difference Γ-point phonons with their ground state (8 atoms, 5×5×5 k-mesh): 3.3 min on 16 vCPUs (AMD EPYC).", "r²SCAN DFPT permittivity and Born charges with their ground state (8 atoms, 5×5×5 k-mesh, further k-points of its own for the field's response): 58 s on 16 vCPUs (AMD EPYC).", "r²SCAN DFPT Raman tensors and χ⁽²⁾ with their ground state (8 atoms, 4×4×4 k-mesh, 7×7×7 k-mesh for the density and further k-points of its own for the field's response): 7.7 min on 16 vCPUs (AMD EPYC).", "Together these used 3.2 vCPU-hours."]}}